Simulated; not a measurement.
{"formula": "NbON", "space_group": "P2_1/c", "property": "point defect", "of": {"defect": "C on N's site"}, "method": {"name": "HSE06 supercell at one k-point, with the atoms held where r²SCAN left them after a search in PBEsol, and corrected for its size", "program": "VASP 6.6.1, with our DFT code for the band gap and the permittivities, and pydefect 0.10.1 for the correction", "known_error": "Only two deep acceptors' levels were checked, which were 0.06 and 0.13 eV deeper than measured."}, "notes": ["Charges from +3 to −1 were calculated, in a supercell of 96 atoms whose images lie 10.4 Å apart. There, at one mean-value k-point, away from Γ, VASP relaxed 16 defect structures with PBEsol, and then, with r²SCAN, the best at each charge that the defect held. A relaxation stops, often at its first step in the second functional, once it is predicted to gain under 4 meV more in the first or 8 meV in the second, and that gain is counted. One that runs out of steps may have up to 50 meV left. The size correction (after Kumagai and Oba) uses a static permittivity of 22 to 40 by axis.", "VASP then ran HSE06 on six of the defect's structures and on the perfect cell, with the atoms held. Those are the states that were stable in r²SCAN or might become so, and the hybrid hasn't tested any other charge. The valence-band top is the perfect cell's highest level, moved by r²SCAN's step from its k-point to the true top, and the gap of 2.8 eV is HSE06's by our DFT code.", "In such a compound of Nb, HSE06's gap may be too wide as well as too narrow, and the levels' depths err with it.", "The remaining notes are on the crystal's structure and ground state.", "The gap in r²SCAN is typically 20 to 30% too narrow, by our tests."], "caution": "Some of these results are doubtful; see the notes after them.", "structure": {"cell": {"a": 4.982, "b": 5.04, "c": 5.197, "beta": 99.72}, "sites": [["Nb", "4e", 0.2074, 0.0483, 0.2804], ["O", "4e", 0.4394, 0.1782, 0.6503], ["N", "4e", 0.0547, 0.7451, 0.5253]], "relaxed_in": "r²SCAN", "starting_structure": "a measured one from the Crystallography Open Database"}, "values": {"host_band_gap_eV": 2.76, "stable_charges": [3, -1], "further_charges_may_be_stable": true, "transition_levels": [{"charges": "+3/-1", "above_valence_band_eV": 1.38, "below_conduction_band_eV": 1.38}]}, "ground_state": {"method": "r²SCAN", "program": "our DFT code", "energy_above_hull_meV_per_atom": 0, "magnetic_order": "none"}, "notes_on_the_results": {"notes": ["As the Fermi level rises through the gap, the defect's charge goes from +3 to −1. (+3/−1) lies 1.38 eV above the valence-band top and 1.38 eV below the conduction-band bottom. It takes more than one electron at once (negative U), and there the charge +2 lies 0.13 eV higher, +1 lies 1.10 eV higher and 0 lies 0.40 eV higher.", "Counting from the valence-band top, the study from r²SCAN's energies, in the same gap, has (+3/−1) at 1.35 eV.", "At a charge of −1, it has 4 Nb at 2.04 to 2.15 Å, where N had 4 Nb at 2.04 to 2.20 Å. At a charge of +3, it has 1 N at 1.31 Å and 2 Nb at 2.07 to 2.11 Å, where N had 4 Nb at 2.04 to 2.20 Å (of which 2 Nb are now 2.72 to 3.06 Å away), and lies 0.9 Å off the site.", "At a charge of +3, HSE06 leaves a force of 0.7 eV/Å, net of any in the perfect cell, on an atom, so that state might gain up to some tenths of an eV by relaxing.", "No charge more positive than +3 was calculated, though it may reach one, so a level may be missing. Only the nearest neighbours are listed, so longer bonds may be left out."]}, "run_times": {"this_property": ["Our DFT code, r²SCAN single point (12 atoms, 80 k-points): 10 s on 4 vCPUs (Intel Xeon Platinum 8488C).", "Our DFT code, HSE06 single point with band energies (12 atoms, 80 k-points, bands at 5 k-points): 65 s on 16 vCPUs (AMD EPYC).", "Our DFT code, r²SCAN single point with band energies (12 atoms, 160 k-points, bands at 4 k-points): 11 s on 4 vCPUs (AMD EPYC).", "Our DFT code, r²SCAN DFPT Γ-point phonons, permittivity and Born charges with their ground state (12 atoms, 120 k-points, further k-points of its own for the field's response): 26 s on 16 vCPUs (AMD EPYC).", "pydefect, finite-size charge corrections, 28 runs: 2 to 4 s each on 4 vCPUs, summing to 76 s.", "Its runs, timed or not, include those on the perfect crystal, and the semilocal search for the defect's structures."]}}